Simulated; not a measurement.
{"formula": "Pb3Te2S", "space_group": "Immm", "property": "relaxed structure and formation energy", "method": {"name": "r²SCAN+rVV10", "program": "dft"}, "notes": ["A learned potential took the relaxation's first steps, and DFT finished it. No distortion of lower symmetry was looked for, except any that an order of spins or orbitals brings, so the crystal may be unstable against one.", "The values with spin–orbit coupling rest on a further run, with no atom moved. All the others leave it out. In our tests on four compounds of Pb, formation energies lay 0.12 eV per atom below measured enthalpies on average without the coupling, and 0.03 below with it.", "The hull is built from a list of measured and predicted phases of these elements, in the same method. Most of those were relaxed by a learned potential and then loosely by DFT, which in a few left the potential's cell as it was.", "Without spin–orbit coupling, which lowers free atoms of Tl, Pb, Bi and Po, the cohesive energy is too high.", "A label such as Pb1 counts that element's sites, in the structure's order.", "The formation energy is relative to fcc Pb, trigonal Te and orthorhombic S₈.", "Our list of phases has no other structure of this formula, so none was compared.", "Its two gaps alone don't show whether spin–orbit coupling has inverted the bands.", "Without spin–orbit coupling, the gap in r²SCAN+rVV10 of a compound of Pb, Bi or Po can be far wider than the real one, as it is in PbTe and Bi₂Te₃.", "With spin–orbit coupling a gap in r²SCAN+rVV10 is usually too narrow, unless the bands are inverted, so it needn't be nearer the real one than the gap without."], "values": {"formation_energy_eV_per_atom": -0.513, "energy_above_hull_meV_per_atom": 37, "cohesive_energy_eV_per_atom": 3.41, "band_gap_eV": 0.71, "gap_is_direct": false, "least_direct_gap_eV": 0.73, "density_g_per_cm3": 8.0, "volume_Å3_per_atom": 31.46, "magnetic_order": "none", "formation_energy_with_spin_orbit_eV_per_atom": -0.417, "band_gap_with_spin_orbit_eV": 0.06, "least_direct_gap_with_spin_orbit_eV": 0.09, "dimensions_of_bonding": 3, "is_polar": false, "nearest_neighbours_Å": {"Pb–S": 2.99, "Pb–Te": 3.19}, "neighbours": {"Pb1": "2 S at 3.17 Å and 4 Te at 3.21 Å", "Pb2": "2 S at 2.99 Å and 4 Te (2 at 3.19 and 2 at 3.25 Å) [PbS₂Te₄ octahedron, angles 86 to 96°]", "Te": "6 Pb (2 at 3.19, 2 at 3.21 and 2 at 3.25 Å)", "S": "6 Pb (4 at 2.99 and 2 at 3.17 Å)"}, "shortest_distances_of_other_pairs_Å": {"Pb–Pb": 4.0}, "lowest_mixture_of_other_formulas": [{"formula": "PbTe", "space_group": "Fm-3m", "share_of_atoms": 0.667, "formation_energy_eV_per_atom": -0.489, "structure_is_from": "the Materials Project"}, {"formula": "PbS", "space_group": "Fm-3m", "share_of_atoms": 0.333, "formation_energy_eV_per_atom": -0.671, "structure_is_from": "the Materials Project"}], "energy_above_that_mixture_meV_per_atom": 37}, "structure": {"cell": {"a": 4.445, "b": 6.347, "c": 13.382}, "sites": [["Pb", "2a", 0, 0, 0], ["Pb", "4i", 0, 0, 0.3506], ["Te", "4j", 0.5, 0, 0.1731], ["S", "2d", 0.5, 0, 0.5]], "relaxed_in": "r²SCAN+rVV10", "before_relaxation": {"source": "a calculated one from the Alexandria database", "space_group": "Immm", "cell": {"a": 4.48, "b": 6.413, "c": 13.544}, "sites": [["Pb", "2a", 0, 0, 0], ["Pb", "4i", 0, 0, 0.3506], ["Te", "4j", 0.5, 0, 0.1729], ["S", "2d", 0.5, 0, 0.5]]}}, "notes_on_the_results": {"notes": ["Through its 4 Te and 2 S, each Pb shares edges with 12 Pb, and corners with 6 Pb (Pb–S/Te–Pb 169 to 180°).", "No moments survive from a start with parallel spins.", "The band gap is indirect, from the zone-boundary point k = (0.5, 0.5, 0) to the zone-boundary point k = (0, 0.5, 0.5). The least direct gap lies at the zone-boundary point k = (0.5, 0.5, 0). Here k is in the reciprocal axes of the conventional cell."], "on_the_method": {"known_error": "On compounds with a large volume per atom in our tests, it missed measured formation enthalpies by 0.06 eV per atom and volumes by 1.7% on average. Its competing phases and elements may have used any of our builds. Put on one zero, their energies agreed within 0.13 meV per atom in nine of ten, but about one magnetic run in fifty ended in another state."}}, "run_times": {"relaxation_and_ground_state": ["The learned potential PET-MAD, first guess at the structure, which DFT may not use (6 atoms): 14 s on 4 vCPUs (Intel Xeon).", "r²SCAN+rVV10 single point, 2 runs (6 atoms): 5 s (64 k-points) and 7 s (48 k-points, spin-polarised) on 4 vCPUs (Intel Xeon).", "r²SCAN+rVV10 relaxation (6 atoms, 48 k-points, 6 steps): 14 s on 4 vCPUs (Intel Xeon).", "r²SCAN+rVV10 relaxation (6 atoms, 192 k-points, 5 steps): 5 s on 16 vCPUs (Intel Xeon).", "r²SCAN+rVV10 single point with band energies, 2 runs (6 atoms, 135 k-points): 12 s (bands at 29 k-points) and 15 s (bands at 110 k-points) on 4 vCPUs (Intel Xeon).", "r²SCAN+rVV10+SOC single point with band energies, 2 runs (6 atoms, 64 k-points): 6 s (bands at 8 k-points) and 8 s (with a search for the band edges over many further k-points) on 16 vCPUs (Intel Xeon).", "Together these used 9.5 vCPU-minutes."]}}